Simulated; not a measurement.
{"step": "Ir(cyclo[C(CH2)CHCHCHCH])* → Ir* + cyclo[C(CH2)CHCHCHCH]*", "covered_by": "O*, 4 in the cell, or 3.7 a nm²", "face": "Ir(211)", "about": "Part of a network of reactions for the thermal atomic layer deposition of Ir on itself. The slab was cut from the crystal at rev-vdW-DF2's lattice (a = 3.859 Å), and is 8.5 Å thick, with its lowest 50% of atoms held. It has (111) terraces three atoms wide, between (100) steps. In rev-vdW-DF2's tests of this slab with Cl, CO and an adatom, a finer k-mesh than the energies' moved an energy of adsorption by up to 0.008 eV (0.4%), a wider cell (where the site was the same) by 0.009 eV (0.5%), and more held layers by 0.02 eV (1.2%), where the percentages are of those energies' mean size.", "method": "Plane-wave PAW DFT in our DFT code. rev-vdW-DF2 made the structures and vibrations, from starts that learned potentials proposed, and r²SCAN+rVV10, optB88-vdW and RPBE are single points on those structures. optB88-vdW is close kin to rev-vdW-DF2, so their agreement shows little. RPBE has no dispersion, so it binds large fragments too weakly, to the slab and to each other. A star marks what is adsorbed. Energies are electronic, with no zero-point energy unless they say so. PET-MAD ran with D3 dispersion. The slab is Ir72, with its lowest 36 atoms held, in a cell of 1.09 nm² by 25 Å, with a dipole correction. Its k-mesh is 2×2 shifted for structures and 3×3 shifted for energies, which are extrapolated from a Gaussian smearing of 0.2 eV. Each energy had a search for lower electronic states. rev-vdW-DF2's also tested for a magnet, and the other methods have spin only where it found one. In a bond or a structure the slab's atoms are marked (s) and the layer's (l), and z is from the slab's highest atom under the layer alone. Atoms count as bonded within 1.22 times the sum of their covalent radii plus 0.1 Å, and hollows of different stacking aren't told apart. Wavenumbers are with the slab held still, so by the reduced mass the stretch of a bond to one of its atoms is too low, by up to about half where that atom is much the lighter. The layer is held still too, so the stretch of a heavy atom's bond to one of its light atoms can be several times too low. The layer's copies are spectators, and whatever the equation names is added to them. Every structure has that same count, which stay whole on the slab but are arranged anew, and its energy is taken against the layer alone, as its own search arranged it, which needn't be the lowest way. What is added can squeeze the spectators into the rest of a small cell, which can cost more than on a wide face at this coverage. Only a metal atom that is added, bare or in a complex, may bond to spectators, and not if one of its ligands is their like. Any other bond to one counts as another species, and so as another step. Whether such a layer would form, or last at a process's temperature, isn't tested here. Each reactant and product is at its lowest found, in a cell of its own with the whole layer.", "the_layer_alone_in_rev-vdW-DF2": {"copies_by_their_bonds": {"O to 2 Ir": 4}}, "search": "The learned potential PET-MAD began 32 scans, tried tops in 64 further arrangements of the spectators, and refined the lowest. A further search put DFT's top on the clean face among the spectators. Another search began from a low pose of Ir(cyclo[C(CH2)CHCHCHCH])* that DFT had relaxed. DFT tried only the lowest few paths, and a lower one may exist. Moves between sites, of the spectators too, are taken to be faster than the step.", "known_errors": ["Against 15 barriers of small molecules on Ru, Rh, Ir and NiAl, derived from measurements (three are those of functionals that match molecular beams, one of them RPBE), the mean absolute error was 0.41 eV (46% of the mean size) in rev-vdW-DF2, 0.50 (55%) in r²SCAN+rVV10, 0.35 (39%) in optB88-vdW and 0.16 (18%) in RPBE. On average rev-vdW-DF2 put the 7 from the gas 0.56 eV (77%) too low, the 5 splittings on the surface 0.29 eV (31%) too low and the 3 recombinations 0.28 eV (22%) too high. In rev-vdW-DF2, 29 differences between them of over 0.2 eV (0.87 on average) were 58% off, and 86% had the right sign. So rev-vdW-DF2 missed our pass mark (0.2 eV and 25%, with differences under 50% off and 85% right in sign). RPBE met it. Trends between faces are barely tested. No measured case had a halogen, a precursor or a large ligand, or was on Mo or a silicide.", "In all 26 whole reactions that were checked against tabulated enthalpies (of metal halides, carbonyls and RuO₄), all four methods put the way from the gaseous precursor to the film too far uphill, by a mean 1.6 to 1.9 eV a molecule (47% to 57% of the mean size). Their spread doesn't show this error, and how it's shared among the steps is unknown.", "That check is of clean faces. Among spectators only two values were checked, water's binding among O on Ru and CO's barrier to burning among O on Rh (with 0.44 of a layer, against the measured 0.5), and the mean absolute error was 0.18 eV (20% of the mean size) in rev-vdW-DF2, 0.33 (37%) in r²SCAN+rVV10, 0.18 (21%) in optB88-vdW and 0.27 (30%) in RPBE. These are too few for a pass.", "A lower arrangement may exist. A fragment that is no step's reactant has seldom had such a start.", "Of 161 random states and tops on covered faces, a search twice as long from another seed found one lower by over 0.1 eV for 29 (18%), by 1.12 eV at most, and only a higher one for 25. It found one for 1 of the 2 that had none.", "In 14 random cases with no spin in the narrower cells, VASP's r²SCAN+rVV10 gave the saddles' heights over their two ends within 0.008 eV of this program's on average (1.0% of their mean size), and 0.04 eV at worst."], "outcome": "The top is a saddle that was converged on DFT's forces, with a negative curvature along its mode. DFT relaxations from its two sides gave the structures before and after it. Those could stop at 0.05 eV/Å, so either may be a shelf and no true minimum. It's the highest point of a path of several stages, not all of which DFT followed.", "top_above_the_reactants_eV": {"covered": {"rev-vdW-DF2": 1.73, "r²SCAN+rVV10": 1.8, "optB88-vdW": 1.82, "RPBE": 2.16, "range": "0.43 eV, 23% of their mean size (0.09 eV without RPBE)"}, "clean": {"rev-vdW-DF2": 1.07, "r²SCAN+rVV10": 1.15, "optB88-vdW": 1.08, "RPBE": 1.22}}, "top_above_the_products_eV": {"covered": {"rev-vdW-DF2": 1.3, "r²SCAN+rVV10": 1.45, "optB88-vdW": 1.33, "RPBE": 1.21, "range": "0.24 eV, 18% of their mean size (0.15 eV without RPBE)"}, "clean": {"rev-vdW-DF2": 0.63, "r²SCAN+rVV10": 0.69, "optB88-vdW": 0.69, "RPBE": 0.77}}, "reaction_energy_eV": {"covered": {"rev-vdW-DF2": 0.43, "r²SCAN+rVV10": 0.35, "optB88-vdW": 0.5, "RPBE": 0.95, "range": "0.60 eV, 108% of their mean size (0.15 eV without RPBE)", "signs": "agree"}, "clean": {"rev-vdW-DF2": 0.44, "r²SCAN+rVV10": 0.45, "optB88-vdW": 0.39, "RPBE": 0.45}}, "rise_of_the_top_from_the_clean_face_eV": {"rev-vdW-DF2": 1.67, "r²SCAN+rVV10": 1.73, "optB88-vdW": 1.64, "RPBE": 1.76, "range": "0.12 eV, 7% of their mean size (0.09 eV without RPBE)", "signs": "agree"}, "rates": {"about": "By transition-state theory, at kT/h over the highest in free energy of the top and the two sides, with no tunnelling, diffusion or count of equivalent paths. Where two fragments meet, a constant is per site, and is to be multiplied by both coverages. The adsorbate's atoms vibrate harmonically on a rigid slab, with imaginary modes and those under 50 cm⁻¹ raised to that, which understates the entropy of what is loosely bound. They leave out the layer's own vibrations and the entropy of its arrangements.", "°C": [200, 300, 400], "forward": {"rev-vdW-DF2_zero_point_change_to_the_top_eV": -0.09, "rev-vdW-DF2_prefactor_over_the_top_at_300_°C_per_s": "1.4e+12", "log10_rate_constant_per_s": {"rev-vdW-DF2": [-5.4, -2.3, -0.1], "r²SCAN+rVV10": [-6.2, -2.9, -0.7], "optB88-vdW": [-6.4, -3.1, -0.8], "RPBE": [-10.0, -6.1, -3.4], "range": [4.6, 3.8, 3.3], "range_without_RPBE": [1.0, 0.8, 0.7]}}, "backward": {"rev-vdW-DF2_zero_point_change_to_the_top_eV": -0.06, "rev-vdW-DF2_prefactor_over_the_top_at_300_°C_per_s": "4.3e+12", "log10_rate_constant_per_s": {"rev-vdW-DF2": [-0.6, 1.7, 3.4], "r²SCAN+rVV10": [-2.2, 0.4, 2.3], "optB88-vdW": [-0.9, 1.5, 3.2], "RPBE": [0.3, 2.5, 4.1], "range": [2.5, 2.1, 1.8], "range_without_RPBE": [1.6, 1.3, 1.1]}}}, "in_rev-vdW-DF2": {"apart": {"Ir(cyclo[C(CH2)CHCHCHCH])*": "Ir to 5 Ir; C to 1 Ir", "Ir*": "Ir to 5 Ir; Ir to a spectator's O", "cyclo[C(CH2)CHCHCHCH]*": "C to 1 Ir (×5)"}, "along_the_path": {"before": {"eV_against_the_top_on_the_structures_mesh": -0.05, "parting_Ir1–C12_Å": 2.22, "bonded": "Ir to 5 Ir; C to 1 Ir (×5)"}, "top": {"eV_against_the_top_on_the_structures_mesh": 0.0, "parting_Ir1–C12_Å": 2.43, "bonded": "Ir to 5 Ir; C to 1 Ir (×4)"}, "after": {"eV_against_the_top_on_the_structures_mesh": -0.46, "parting_Ir1–C12_Å": 3.14, "bonded": "Ir to 5 Ir; C to 1 Ir (×6)"}}, "at_the_top": {"bonds_to_the_slab_Å": {"Ir1–Ir(s)": [2.55, 2.62, 2.62, 2.64, 2.72], "C2–Ir(s)": [2.18], "C5–Ir(s)": [2.15], "C8–Ir(s)": [2.22], "C10–Ir(s)": [2.13]}, "own_bonds_Å": {"C2–C5": 1.48, "C5–C6": 1.44, "C6–C8": 1.45, "C8–C10": 1.5, "Ir1–C12": 2.43, "C5–C12": 1.48, "C10–C12": 1.5}, "bader_charge_e": -0.1, "bader_charges_e": {"Ir1": 0.01, "C2": -0.09, "C5": -0.09, "C6": -0.08, "C8": -0.08, "C10": -0.07, "C12": -0.13}, "work_function_eV": {"the_layer_alone": 6.24, "with_it": 5.08}, "wavenumbers_cm-1": "72i 100 118 151 153 167 255 315 336 418 477 558 616 629 676 719 756 794 841 879 886 951 955 1003 1022 1048 1126 1189 1242 1264 1297 1371 1399 2965 2966 3025 3043 3051 3061", "to_the_nearest_spectators_Å": ["C2–O(l) 2.59", "C10–O(l) 2.65", "H9–O(l) 3.42"], "structure_Å": "Ir1 0.00 0.00 0.64; C2 0.99 -3.52 2.02; H3 1.07 -4.46 2.59; H4 1.70 -2.77 2.40; C5 -0.40 -3.02 1.90; C6 -1.49 -3.90 1.54; H7 -1.41 -4.99 1.56; C8 -2.74 -3.19 1.47; H9 -3.67 -3.65 1.81; C10 -2.42 -1.77 1.86; H11 -3.11 -1.24 2.52; C12 -0.95 -1.67 2.13; H13 -0.56 -1.04 2.94; Ir(s) 1.11 -0.72 -1.54; Ir(s) -1.03 1.06 -1.53; Ir(s) 1.39 1.84 -0.80; Ir(s) -2.46 -0.71 0.01; Ir(s) -0.30 -2.47 -0.18; Ir(s) 1.72 -4.12 0.06; Ir(s) -2.85 -3.28 -0.75; O(l) 3.17 -4.67 1.21; O(l) -3.19 0.68 1.20; O(l) -5.45 -6.55 1.40"}}, "notes": ["Ir(cyclo[C(CH2)CHCHCHCH])* is bound differently on the clean face (Ir to 5 Ir; C to 1 Ir (×5)), so the two faces' values are of unlike states."], "doubts": ["Some of these results are doubtful; see the notes after them."], "notes_on_the_results": {"doubts": ["Ir(cyclo[C(CH2)CHCHCHCH])* on the clean face has a ring that lies on the slab, and holds its Ir by only one carbon, so it's well on the way to splitting."]}, "run_times": ["a search for a fragment's layers with the learned potential PET-MAD (94 atoms): 4,144 s on 16 vCPUs (AMD EPYC).", "anneals by molecular dynamics, and relaxations with a learned potential, and not DFT (76 atoms): 67 s on one shared H100.", "relaxations with a learned potential, and not DFT (76 atoms): 1 s on one shared H100.", "rev-vdW-DF2 relaxation of a slab in our DFT code, 5 runs (76 atoms): 75 to 184 s each on 16 vCPUs (AMD EPYC, Intel Xeon).", "rev-vdW-DF2 single point on a slab in our DFT code, with a search for lower electronic states, 3 runs (76 to 89 atoms): 44 to 1,431 s each on 16 vCPUs (AMD EPYC, Intel Xeon).", "a search for a fragment's poses with the learned potential PET-MAD (85 atoms): 650 s on 16 vCPUs (AMD EPYC).", "a search for a step's saddles with the learned potential PET-MAD, 4 runs (85 to 89 atoms): 511 to 2,879 s each on 16 vCPUs (AMD EPYC, Intel Xeon).", "a search for a fragment's poses among spectators with the learned potential PET-MAD (89 atoms): 544 s on 16 vCPUs (Intel Xeon).", "rev-vdW-DF2 search for a saddle and its ends in our DFT code, with the learned potential PET-MAD choosing the steps, 2 runs (89 atoms): 5,704 to 5,713 s each on 16 vCPUs (AMD EPYC, Intel Xeon).", "r²SCAN+rVV10 single point on a slab in our DFT code, with a search for lower electronic states, 2 runs (76 to 89 atoms): 210 to 673 s each on 16 vCPUs (AMD EPYC, Intel Xeon).", "optB88-vdW single point on a slab in our DFT code, with a search for lower electronic states, 2 runs (76 to 89 atoms): 52 to 198 s each on 16 vCPUs (AMD EPYC, Intel Xeon).", "RPBE single point on a slab in our DFT code, with a search for lower electronic states, 2 runs (76 to 89 atoms): 50 to 53 s each on 16 vCPUs (AMD EPYC).", "rev-vdW-DF2 force constants of an adsorbate by finite differences in our DFT code, 3 runs (89 atoms): 378 to 1,352 s each on 16 vCPUs (AMD EPYC, Intel Xeon)."]}